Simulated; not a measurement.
{"formula": "C18H14Cl4N2O6", "space_group": "P-1", "property": "band gap under pressure", "method": {"name": "r²SCAN+rVV10, from cells of slightly less and more volume with the shape and atoms relaxed, at 0 K", "program": "dft", "known_error": "In our tests of r²SCAN on nine mostly stiff crystals without moments, the gap's dE/d ln V was on average 1.0 eV from the measured one and its dE/dP 7 meV per GPa, though a soft crystal's error per GPa can be many times that."}, "notes": ["Its molecules, chains or layers are only weakly bound to one another, so the modulus, and any slope per GPa, is rough.", "The remaining notes are on the crystal's structure and ground state.", "In a crystal of molecules, the gap in r²SCAN+rVV10 was typically 35 to 45% narrower than by G₀W₀ in our tests."], "caution": "Some of these results are doubtful; see the notes after them.", "values": {"gap_slope_with_pressure_meV_per_GPa": 0.6, "gap_slope_with_log_volume_eV": -0.01, "least_direct_gap_slope_with_log_volume_eV": 0.32, "hydrostatic_bulk_modulus_GPa": 14.6}, "structure": {"cell": {"a": 6.144, "b": 9.159, "c": 9.776, "alpha": 63.64, "beta": 89.06, "gamma": 75.37}, "sites": [["C", "2i", 0.0767, 0.1375, 0.4811], ["C", "2i", 0.0829, 0.4824, 0.9496], ["C", "2i", 0.0943, 0.9026, 0.4259], ["C", "2i", 0.1121, 0.3382, 0.9273], ["C", "2i", 0.1711, 0.0404, 0.4072], ["C", "2i", 0.1996, 0.7973, 0.346], ["C", "2i", 0.2164, 0.5922, 0.8739], ["C", "2i", 0.2655, 0.3097, 0.8313], ["C", "2i", 0.3639, 0.5586, 0.7773], ["H", "2i", 0.0171, 0.2468, 0.9828], ["H", "2i", 0.1269, 0.989, 0.8705], ["H", "2i", 0.2101, 0.7042, 0.8882], ["H", "2i", 0.2968, 0.199, 0.8119], ["H", "2i", 0.2504, 0.8755, 0.0326], ["H", "2i", 0.4666, 0.6408, 0.7123], ["H", "2i", 0.4965, 0.3967, 0.6798], ["O", "2i", 0.1247, 0.8512, 0.2089], ["O", "2i", 0.2677, 0.9012, 0.9257], ["O", "2i", 0.3547, 0.6663, 0.424], ["N", "2i", 0.3842, 0.4204, 0.7576], ["Cl", "2i", 0.1691, 0.3087, 0.4595], ["Cl", "2i", 0.3827, 0.087, 0.2906]], "relaxed_in": "r²SCAN+rVV10", "starting_structure": "a measured one from the Crystallography Open Database"}, "ground_state": {"method": "r²SCAN+rVV10", "program": "dft", "energy_above_hull_meV_per_atom": 252, "band_gap_eV": 2.28, "magnetic_order": "none"}, "notes_on_the_results": {"notes": ["With 2% less and more volume (steps of 0.02 in ln V), and the shape and atoms relaxed, the pressure changes by +0.31 and −0.27 GPa, which is a bulk modulus of 14.6 GPa. Each 1% of volume changes a by 0.75%, b by 0.28% and c by 0.12%, and the angles too.", "The r²SCAN+rVV10 gap changes by −1 meV when squeezed and by −2 meV when stretched, so dE/d ln V is −0.01 eV and dE/dP is 0.6 meV per GPa. The two sides differ, so that slope is rough.", "The least direct gap changes by −9 meV when squeezed and by +4 meV when stretched, so its dE/d ln V is 0.32 eV and its dE/dP is −22.1 meV per GPa. The two sides differ, so that slope is rough.", "A slope of under 1 eV in the volume is within the method's error, so even its sign is unsure.", "The remaining notes are on the crystal's structure and ground state.", "Its volume ends 5% smaller than in the measured structure from which it began. The calculation leaves out thermal and zero-point expansion."]}, "run_times": {"this_property": ["r²SCAN+rVV10 relaxation in a fixed cell, 11 runs (44 atoms, 80 k-points): from 24 s (1 step) to 95 s (7 steps) on 16 vCPUs, summing to 12 min.", "r²SCAN+rVV10 single point with band energies, 3 runs (44 atoms, 24 k-points, bands at 80 k-points): 15 to 19 s each on 16 vCPUs (Intel Xeon), summing to 51 s.", "Together these used 3.4 vCPU-hours."]}}